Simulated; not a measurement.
{"title": "Selective deposition: a molecule's loss from a full layer of BuSH [butanethiol] on bare Pt(111), by H₂ [hydrogen]", "notation": "A star marks what is bound to the surface. Where an atom or a bond is called the face's, it may be the layer's.", "scope": "Only a few sorts of loss were searched, and “the by-product” is whatever leaves the layer. The co-reactant has to react within the layer. Any that splits elsewhere on the metal and diffuses in is left out. No other isomer of what leaves was searched.", "series": [{"series": "Selective deposition: a molecule's loss from a layer of BuSH [butanethiol] on each surface, by H₂ [hydrogen]", "what_changes": "the surface"}, {"series": "Selective deposition: a molecule's loss from a layer of each inhibitor on bare Pt(111), by H₂ [hydrogen]", "what_changes": "the inhibitor"}, {"series": "Selective deposition: a molecule's loss from a layer of BuSH [butanethiol] on bare Pt(111), by each co-reactant", "what_changes": "the co-reactant"}], "method": {"slab": "The slab was cut from the bulk crystal, with 4 atomic layers. The lowest 2 are held at the bulk's places. Its pattern was then repeated in a wider cell. It carries a layer of C₄H₉S from BuSH, held by S–Pt bonds (BuSH → C₄H₉S* + ½ H₂), with 9 in the cell, or 5.4 per nm². Learned potentials proposed that packing, and it's full by our own criterion. For each sort of loss up to three molecules were tried, from the half that the potential finds better held (or the nearest pairs, for a disulfide), and the easiest is given. A weaker one may go sooner, and the last ones later. For this record DFT relaxed all but the 50 held atoms of the slab's 226 (Pt₁₀₀C₃₆H₈₁S₉), in a periodic cell of 13.88 by 13.88 Å at 120° (1.67 nm²) that is 30 Å high.", "dft": "Plane-wave PAW DFT, with a cutoff of 570 eV (around which the plane waves fade out), a 2×2 mesh of k-points shifted from Γ by 0.5 and 0.5 of a step, Gaussian smearing of 0.2 eV and a dipole correction. Each gas is one molecule in a box, at the same cutoff. Structures were converged on r²SCAN+rVV10's own forces, to 0.03 eV/Å unless a doubt says otherwise, by our optimiser, in which a learned potential only chooses the next point. Each energy is then a single point with a search for lower electronic states, magnetic ones included. The values in optB88-vdW, rev-vdW-DF2 and RPBE are such single points on r²SCAN+rVV10's structures, and not those methods' own minima or saddles. RPBE has no dispersion term, so can put a state that dispersion binds, as it does a large adsorbed molecule, far too high.", "search_for_poses": "The bound state is the lowest unreacted one that the searches for reactions met, so only places near the reacting sites were tried.", "search_for_reactions": "The sorts of reaction were chosen by rule, from the molecule's groups and the face's sites. Each was searched with the potential PET-MAD (PET-MAD-S 1.6, learned from r²SCAN without spin), with D3(BJ) added, from many docked starts at a few sites of each kind, by climbing from half-made bonds and by driving them. DFT followed the likeliest paths of the likeliest sorts, going by their tops and by how firmly their products are held. A product is its own path's unless its outcome says otherwise, and a lower one may lie at another site. A saddle has a negative curvature in DFT, and was followed down on both sides. No barrier was searched for between the gas, the bound state and a path's own start. A lower path, or another reaction altogether, may exist.", "warnings": "The optimiser's points go through the program's interface for dynamics, which can warn of a trajectory's energy whenever the search jumps to an unrelated structure. A real change of electronic state at a given structure shows against its single point, and is then listed as a doubt.", "states": "All of these are r²SCAN+rVV10's, unless a key names another method. An atom's number is its place in the cell, and a bonded neighbour is any atom within about 1.3 times the sum of the covalent radii, which at a saddle can be a mere contact. Energies count from the surface before the step, with any arriving gas far away. An imaginary wavenumber is from DFT's curvature along a direction that the optimiser's model gave, so its size is a lower limit. Where a molecule has no bound empty level, its LUMO is a state of its box. The dipole is the whole cell's, and is positive where its positive end is on top. Lists of vibrations hold the other atoms still, and so can give a smaller imaginary one. Positions are those of the molecule and the atoms that hold it, with the vacuum along +z."}, "known_errors": ["This method's transition states missed our check against measurements: r²SCAN+rVV10 put 18 of 19, mostly of small molecules on silicon and metals, lower against the gas than experiments do, and was off by 0.38 eV on average (76% of their mean size, or 3.7 decades in a rate at 250 °C), and rev-vdW-DF2 by 0.30 eV (59%). A second check judged r²SCAN+rVV10's mean errors by pass marks that we fixed beforehand. Its measurements are mostly of small molecules, and its desorptions mostly of weakly bound ones, near 200 K. The 55 free-energy barriers to desorption from metals were 22% off, mostly too high, which passes, but is no better than guessing one value for all (rev-vdW-DF2 was 30% off, mostly too low, and misses). Without Au and Ag r²SCAN+rVV10's error is 32%, which would miss. The 31 on bare oxides and graphite were 18% off, which passes (rev-vdW-DF2 was 29% off, and misses). The 20 prefactors of desorption were 1.5 decades off, mostly too high, which only just passes, but is no better than guessing one value for all. The 16 free-energy barriers to a first reaction on metals were 26% off, mostly too low, which misses (rev-vdW-DF2 was 26% off, mostly too low, and misses). The 14 free-energy barriers to a layer's decomposition on metals were 51% off, mostly too high, which misses, and is no better than guessing one value for all (rev-vdW-DF2 was 50% off, and misses). The worst was four times too high, in a perfect layer that left its fragments no free site, and 3 more layers gave no value. The 10 chances that a precursor reacts at a collision were 4.2 decades off, too high in 8, which misses, and is no better than guessing one value for all (rev-vdW-DF2 was 4.0 decades off, too high in 8, and misses). About half of those references are our estimates from the dose that saturates a face, whereas the calculation is for its best site. The 12 chances that H₂ or CH₄ reacts at a collision with a metal were 1.6 decades off, too high in 12, which passes (rev-vdW-DF2 was 1.0 decades off, too high in 10, and passes). The 43 full layers' densities were 27% off, which misses. On metals the outcome was right for 42 of 43 molecules that react on heating, and 18 of 27 that leave whole, which misses. Another 5 of its slowest cases hadn't ended. No rate was checked for a precursor of Mo, Ru or Hf, on a native oxide, or for any precursor on a layer.", "Outside the rates, energies are electronic ones, extrapolated to no smearing, with no zero-point, thermal or entropy terms and no spin–orbit coupling. They hold for this slab and coverage, and the slab's size wasn't varied for this case.", "The layer is one small, perfect patch, and its neighbours' rearranging adds noise to every energy. A molecule beside a gap, a step or an earlier loss may go much sooner. One that has made further bonds to the face or to its neighbours, which this layer leaves out, may go much later.", "These are calculated steps on ideal slabs, and no forecast of whether or where a film grows, even where the methods agree. A rule that we built on such steps called 22 of 50 published cases of selective deposition rightly (44%), where always saying “no selectivity” gets 25."], "doubts": ["Some of these results are doubtful; see the notes after them."], "binding": {"reference": "The binding counts from another form of the surface, 0.03 eV below the prepared one in r²SCAN+rVV10, which was met in this search, so that the surface's own rearrangement isn't taken for binding. “The surface alone” below is that form, whose levels and dipole can differ from the prepared one's.", "value": {"quantity": "adsorption energy, which is negative where it binds. With its sign turned it's the barrier to desorption, if none lies in the way of adsorption", "eV": {"r²SCAN+rVV10": -0.03, "optB88-vdW": -0.05, "rev-vdW-DF2": -0.04, "RPBE": 0.02}, "agreement": "The slab's 3 methods with dispersion agree on the sign, and span 0.02 eV."}, "held_by": "no bond or hydrogen bond, going by distances", "shortest_distances_Å": {"its H to the face's H": 2.64}, "states": {"the surface alone": {"bonded_neighbours_Å": {"H162": "C157 1.09", "H206": "C199 1.09"}, "bader_charges_e": {"H162": -0.02, "H206": -0.01}, "work_function_eV": 3.42, "dipole_e_Å": 2.23}, "the free molecule": {"bonded_neighbours_Å": {"H227": "H228 0.74"}, "bader_charges_e": {"H227": 0.0}, "homo_lumo_gap_eV": {"r²SCAN+rVV10": 10.91}}, "the bound molecule": {"bonded_neighbours_Å": {"H162": "C157 1.09", "H206": "C199 1.09", "H227": "H228 0.74"}, "bader_charges_e": {"H162": -0.01, "H206": -0.01, "H227": 0.0, "sum over the atoms from the gas": 0.0}, "work_function_eV": 3.43, "dipole_e_Å": 2.22}}, "vibrations": {"method": "r²SCAN+rVV10, harmonic, with imaginary wavenumbers written as negative", "moving_atoms": "H2", "zero_point_energy_less_the_reactants_eV": 0.02, "wavenumbers_per_cm": [4410, 95, 82, 74, 32, -23]}, "positions_Å": "C157 -3.04 12.48 19.37; H162 -2.51 11.53 19.54; C199 1.27 12.08 19.34; H206 1.08 11.11 19.79; H227 -0.73 10.86 21.70; H228 -1.09 10.31 22.04"}, "reactions": [{"sort": "the group's replacement by the co-reactant", "equation": "C₄H₉S* + H₂ → BuSH + H*", "reacting_bonds": {"where_the_path's_search_began": "at a Pt atom bonded to nine Pt, for the first molecule that was tried", "bonds_to_form": ["H228–S217"], "bonds_to_break": ["H227–H228"], "pairs_that_the_search_drew_together": ["H227–Pt91"], "bonds_free_to_break_or_stay": ["S217–Pt86", "S217–Pt87"]}, "outcome": "Two saddles were found on the path. Another proposed path has a saddle 0.14 eV lower in r²SCAN+rVV10, but was passed over, as its product was poorer or its other stages higher or not found. DFT relaxed another start at this site to a minimum with the by-product still adsorbed, and that gives the products on the surface. This path wasn't joined to it.", "reference": "Its energies count from another form of the surface, 0.03 eV below the prepared one in r²SCAN+rVV10.", "values": [{"quantity": "barrier, from the bound molecule to the highest saddle", "eV": {"r²SCAN+rVV10": 0.72, "optB88-vdW": 0.88, "rev-vdW-DF2": 0.81, "RPBE": 1.19}, "agreement": "The slab's 3 methods with dispersion span 0.16 eV, or 22% of r²SCAN+rVV10's value."}, {"quantity": "energy of the highest saddle, from the reactants apart", "eV": {"r²SCAN+rVV10": 0.7, "optB88-vdW": 0.83, "rev-vdW-DF2": 0.77, "RPBE": 1.21}, "agreement": "The slab's 3 methods with dispersion agree on the sign, and span 0.13 eV, or 19% of r²SCAN+rVV10's value. RPBE, without dispersion, has the same sign as r²SCAN+rVV10."}, {"quantity": "largest rise to a saddle on the path itself, between the two states that give it in r²SCAN+rVV10", "definition": "The energy of saddle 2 less that of intermediate 1. It's the path's largest rise from a minimum to a later saddle.", "eV": {"r²SCAN+rVV10": 0.79, "optB88-vdW": 0.61, "rev-vdW-DF2": 0.68, "RPBE": 0.84}, "agreement": "The slab's 3 methods with dispersion span 0.18 eV, or 23% of r²SCAN+rVV10's value."}, {"quantity": "reaction energy with all the products on the surface, from the reactants apart", "eV": {"r²SCAN+rVV10": -0.24, "optB88-vdW": -0.19, "rev-vdW-DF2": -0.16, "RPBE": -0.03}, "agreement": "The slab's 3 methods with dispersion agree on the sign, and span 0.08 eV, or 33% of r²SCAN+rVV10's value."}, {"quantity": "reaction energy with the by-product in the gas, from the reactants apart", "eV": {"r²SCAN+rVV10": 1.12, "optB88-vdW": 1.22, "rev-vdW-DF2": 1.03, "RPBE": -0.76}, "agreement": "The slab's 3 methods with dispersion agree on the sign, and span 0.19 eV, or 17% of r²SCAN+rVV10's value. RPBE, without dispersion, has the opposite sign to r²SCAN+rVV10."}, {"quantity": "desorption energy of the by-product, which includes the surface's relaxation afterwards, with no barrier searched for", "eV": {"r²SCAN+rVV10": 1.37, "optB88-vdW": 1.41, "rev-vdW-DF2": 1.19, "RPBE": -0.73}, "agreement": "The slab's 3 methods with dispersion agree on the sign, and span 0.22 eV, or 16% of r²SCAN+rVV10's value. RPBE, without dispersion, has the opposite sign to r²SCAN+rVV10."}], "notes": ["Where two minima follow each other on the path, the saddle between them wasn't located. They can differ in conformation or in bonding."], "states": [{"state": "the path's start", "is": "a minimum", "energy_eV": 0.09, "lengths_Å": {"H228–S217": 3.16, "H227–H228": 0.75, "H227–Pt91": 4.66, "S217–Pt86": 2.29, "S217–Pt87": 2.36}}, {"state": "saddle 1", "is": "a saddle", "energy_eV": 0.6, "lengths_Å": {"H228–S217": 3.09, "H227–H228": 0.81, "H227–Pt91": 3.4, "S217–Pt86": 2.3, "S217–Pt87": 2.37}, "angles_deg": {"H227–H228–S217": 124, "Pt86–S217–H228": 53, "Pt87–S217–H228": 112}, "imaginary_wavenumber_per_cm": 438, "bonded_neighbours_Å": {"Pt86": "S217 2.30, 9 Pt at 2.73 to 2.88", "Pt87": "S217 2.37, 9 Pt at 2.75 to 2.84", "Pt91": "9 Pt at 2.68 to 2.82", "S217": "C216 1.83, Pt86 2.30, Pt87 2.37", "H227": "H228 0.81, Pt76 1.97", "H228": "H227 0.81, Pt76 1.91"}, "bader_charges_e": {"Pt86": 0.04, "Pt87": 0.04, "Pt91": -0.05, "S217": -0.09, "H227": 0.0, "H228": 0.02}, "work_function_eV": 3.4, "dipole_e_Å": 2.25, "other_bonds_since_the_reactants": "Pt76–H227 and Pt76–H228 formed"}, {"state": "intermediate 1", "is": "a minimum", "energy_eV": -0.09, "lengths_Å": {"H228–S217": 2.73, "H227–H228": 2.7, "H227–Pt91": 4.31, "S217–Pt86": 2.31, "S217–Pt87": 2.38}, "bonded_neighbours_Å": {"Pt86": "H228 1.82, S217 2.31, 9 Pt at 2.72 to 2.97", "Pt87": "S217 2.38, 9 Pt at 2.77 to 2.84", "Pt91": "H228 1.85, 9 Pt at 2.67 to 2.89", "S217": "C216 1.83, Pt86 2.31, Pt87 2.38", "H227": "Pt76 1.76, Pt94 1.80, Pt90 1.90", "H228": "Pt76 1.76, Pt86 1.82, Pt91 1.85"}, "bader_charges_e": {"Pt86": 0.08, "Pt87": 0.03, "Pt91": -0.02, "S217": -0.08, "H227": -0.05, "H228": -0.05}, "work_function_eV": 3.4, "dipole_e_Å": 2.24, "other_bonds_since_the_reactants": "Pt76–H227, Pt76–H228, Pt86–H228, Pt90–H227, Pt91–H228 and Pt94–H227 formed"}, {"state": "intermediate 2", "is": "a minimum", "energy_eV": -0.08, "lengths_Å": {"H228–S217": 3.06, "H227–H228": 2.88, "H227–Pt91": 3.19, "S217–Pt86": 2.31, "S217–Pt87": 2.38}, "other_bonds_since_the_reactants": "Pt76–H227, Pt86–H228, Pt90–H228 and Pt100–H228 formed"}, {"state": "saddle 2", "is": "a saddle", "energy_eV": 0.7, "lengths_Å": {"H228–S217": 1.66, "H227–H228": 2.56, "H227–Pt91": 3.18, "S217–Pt86": 2.54, "S217–Pt87": 2.44}, "angles_deg": {"H227–H228–S217": 116, "Pt86–S217–H228": 40, "Pt87–S217–H228": 107}, "imaginary_wavenumber_per_cm": 487, "bonded_neighbours_Å": {"Pt86": "H228 1.65, S217 2.54, 9 Pt at 2.71 to 2.92", "Pt87": "S217 2.44, 9 Pt at 2.77 to 2.84", "Pt91": "9 Pt at 2.68 to 2.83", "S217": "H228 1.66, C216 1.82, Pt87 2.44, Pt86 2.54", "H227": "Pt76 1.55", "H228": "Pt86 1.65, S217 1.66"}, "bader_charges_e": {"Pt86": 0.0, "Pt87": 0.02, "Pt91": -0.05, "S217": -0.05, "H227": -0.01, "H228": 0.09}, "work_function_eV": 3.39, "dipole_e_Å": 2.26, "other_bonds_since_the_reactants": "Pt76–H227 formed"}, {"state": "the path's end", "is": "a minimum", "energy_eV": 0.49, "lengths_Å": {"H228–S217": 1.39, "H227–H228": 2.88, "H227–Pt91": 3.02, "S217–Pt86": 3.09, "S217–Pt87": 2.37}, "bonded_neighbours_Å": {"Pt86": "9 Pt at 2.69 to 2.82", "Pt87": "S217 2.37, 9 Pt at 2.70 to 2.90", "Pt91": "9 Pt at 2.70 to 2.82", "S217": "H228 1.39, C216 1.82, Pt87 2.37", "H227": "Pt76 1.56", "H228": "S217 1.39"}, "bader_charges_e": {"Pt86": -0.04, "Pt87": 0.02, "Pt91": -0.05, "S217": 0.07, "H227": -0.02, "H228": 0.05}, "work_function_eV": 3.37, "dipole_e_Å": 2.28, "other_bonds_since_the_reactants": "Pt76–H227 formed"}, {"state": "the surface after the step", "is": "a minimum", "lengths_Å": {"H227–Pt91": 1.78}, "bonded_neighbours_Å": {"Pt86": "H227 1.72, 9 Pt at 2.73 to 2.89", "Pt87": "9 Pt at 2.71 to 2.81, S203 2.77", "Pt91": "H227 1.78, 9 Pt at 2.73 to 2.83", "H227": "Pt86 1.72, Pt91 1.78"}, "bader_charges_e": {"Pt86": -0.03, "Pt87": -0.03, "Pt91": -0.02, "H227": -0.03}, "work_function_eV": 3.51, "dipole_e_Å": 2.14, "other_bonds_since_the_reactants": "Pt86–H227 formed"}, {"state": "the leaving gas", "is": "a molecule of C₄H₁₀S", "lengths_Å": {"H228–S217": 1.34}, "bonded_neighbours_Å": {"S217": "H228 1.34, C216 1.82", "H228": "S217 1.34"}, "bader_charges_e": {"S217": 0.0, "H228": -0.06}, "homo_lumo_gap_eV": {"r²SCAN+rVV10": 5.38}}, {"state": "the products together on the surface", "bonded_neighbours_Å": {"Pt86": "S217 2.29, 9 Pt at 2.74 to 2.92", "Pt87": "9 Pt at 2.71 to 2.80, S203 2.81", "Pt91": "H227 1.54, 9 Pt at 2.74 to 2.84", "S217": "H228 1.36, C216 1.82, Pt86 2.29", "H227": "Pt91 1.54", "H228": "S217 1.36"}, "bader_charges_e": {"Pt86": 0.06, "Pt87": -0.06, "Pt91": 0.0, "S217": 0.15, "H227": -0.01, "H228": 0.02}, "work_function_eV": 3.32, "dipole_e_Å": 2.33}], "vibrations_at_its_top": {"method": "r²SCAN+rVV10, harmonic, with imaginary wavenumbers written as negative", "moving_atoms": "C4H11PtS", "zero_point_energy_less_the_reactants_eV": 0.05, "wavenumbers_per_cm": [3082, 3080, 3075, 3044, 3011, 3005, 3002, 2992, 2967, 2259, 1659, 1492, 1485, 1475, 1460, 1425, 1391, 1370, 1323, 1308, 1287, 1218, 1212, 1108, 1062, 1057, 1024, 907, 897, 774, 733, 711, 551, 510, 426, 410, 340, 280, 257, 210, 182, 139, 138, 125, 118, 117, 84, 81, 78, 65, -491]}, "positions_Å": {"saddle 2": "Pt76 0.00 6.38 12.78; Pt86 -1.38 8.70 12.92; Pt87 -0.02 11.11 12.81; Pt91 1.45 8.74 12.69; C213 0.84 7.40 19.20; C214 1.26 8.04 17.89; C215 0.09 8.63 17.10; C216 0.57 9.19 15.77; S217 -0.75 10.13 14.92; H218 0.33 8.12 19.84; H219 0.15 6.57 19.03; H220 1.70 7.01 19.74; H221 1.78 7.32 17.25; H222 1.99 8.84 18.08; H223 -0.66 7.86 16.92; H224 -0.39 9.41 17.69; H225 0.93 8.40 15.11; H226 1.40 9.90 15.90; H227 -0.31 6.60 14.27; H228 -1.64 8.77 14.55", "the surface after the step": "Pt86 -1.35 8.78 12.93; Pt87 -0.05 11.17 12.71; Pt91 1.38 8.79 12.84; H227 0.01 8.67 13.97"}}], "rates": {"about": "Rates are by transition-state theory, from each named method's energies on r²SCAN+rVV10's structures, with a value for each temperature. The spread is the range of the methods' logarithms. rev-vdW-DF2 and optB88-vdW are close kin, so their agreement shows little. Gases are ideal, with their translation, rigid rotation, symmetry number and spin. Calculated vibrations are r²SCAN+rVV10's harmonic ones, of the whole molecule and of the surface's light atoms that it engages. A small imaginary one counts as real, and any under 50 cm⁻¹ is raised to that. Every site is taken to cover 0.2 nm², to match the calculated one, to ignore its neighbours and to trap each molecule that strikes it while it's empty. Desorption follows from that by detailed balance. “At once” marks a constant over kT/h, about 10¹³ s⁻¹, where this theory fails and no spread is given. A reaction's rate is how fast an unreacted site is converted for good, if that were its only reaction. A layer's group that leaves as a molecule counts as lost only once it's in the gas. The rate includes the wait for a molecule, so it can't exceed the collisions, and methods that all reach that limit may still differ on the barrier. Tunnelling, other conformers and a weakly bound molecule's free gliding are left out, so the spread isn't the whole error. These are single steps on an ideal face, and not rates of growth.", "celsius": [150, 250, 350, 450], "gas_pressure_Pa": 10, "log10_collisions_with_a_site_per_second": [5.3, 5.2, 5.2, 5.1], "the_whole_molecule": {"vibrations": "calculated", "entropy_of_adsorption_J_per_mol_K_at_250_C_and_1_bar": -35, "desorption": {"log10_prefactor_per_second_at_250_C": 10.8, "log10_rate_constant_per_second": {"r²SCAN+rVV10": [11.6, 11.5, 11.3, 11.2], "rev-vdW-DF2": [11.4, 11.3, 11.3, 11.2], "optB88-vdW": [11.3, 11.2, 11.1, 11.1], "spread": [0.3, 0.3, 0.2, 0.1]}}, "log10_share_of_sites_taken_if_it_did_not_react": {"r²SCAN+rVV10": [-6.3, -6.2, -6.2, -6.1], "rev-vdW-DF2": [-6.2, -6.1, -6.1, -6.0], "optB88-vdW": [-6.0, -6.0, -5.9, -5.9], "spread": [0.3, 0.2, 0.3, 0.2]}}, "reactions": [{"equation": "C₄H₉S* + H₂ → BuSH + H*", "vibrations": "calculated", "over_its_transition_state_from_the_bound_molecule": {"log10_prefactor_per_second_at_250_C": 9.2, "arrhenius_activation_energy_eV_at_250_C": {"r²SCAN+rVV10": 0.67, "rev-vdW-DF2": 0.76, "optB88-vdW": 0.83}, "log10_rate_constant_per_second": {"r²SCAN+rVV10": [1.2, 2.7, 3.7, 4.5], "rev-vdW-DF2": [0.1, 1.9, 3.0, 3.9], "optB88-vdW": [-0.7, 1.2, 2.5, 3.4], "spread": [1.9, 1.5, 1.2, 1.1]}}, "log10_reverse_rate_constant_per_second": {"r²SCAN+rVV10": [3.1, 5.1, 6.4, 7.3], "rev-vdW-DF2": [3.2, 5.1, 6.5, 7.4], "optB88-vdW": [2.2, 4.3, 5.7, 6.8], "spread": [1.0, 0.8, 0.8, 0.6]}, "desorption_of_its_by_product": {"log10_prefactor_per_second_at_250_C": 18.5, "arrhenius_activation_energy_eV_at_250_C": {"r²SCAN+rVV10": 1.22, "rev-vdW-DF2": 1.04, "optB88-vdW": 1.26}, "log10_rate_constant_per_second": {"r²SCAN+rVV10": [4.0, 6.8, 8.7, 10.0], "rev-vdW-DF2": [6.1, 8.5, 10.1, 11.2], "optB88-vdW": [3.5, 6.4, 8.3, 9.7], "spread": [2.6, 2.1, 1.8, 1.5]}}, "log10_chance_that_a_colliding_molecule_reacts_before_it_leaves": {"r²SCAN+rVV10": [-10.5, -8.8, -7.6, -6.8], "rev-vdW-DF2": [-11.3, -9.5, -8.2, -7.3], "optB88-vdW": [-12.0, -10.0, -8.7, -7.7], "spread": [1.5, 1.2, 1.1, 0.9]}, "log10_rate_per_site_per_second": {"r²SCAN+rVV10": [-5.2, -3.6, -2.4, -1.6], "rev-vdW-DF2": [-6.0, -4.3, -3.0, -2.1], "optB88-vdW": [-6.7, -4.8, -3.5, -2.5], "spread": [1.5, 1.2, 1.1, 0.9]}}]}, "notes_on_the_results": {"doubts": ["The layer is crowded, in that its weakest molecule gains 1.0 eV less than a lone one in r²SCAN+rVV10. Any one molecule's loss can relieve that, so a fast loss may only thin the layer."]}, "run_times": ["r²SCAN+rVV10 relaxation, with the learned potential PET-MAD choosing the steps, 8 runs (213 to 228 atoms): 294 to 1,534 s each on 16 vCPUs (AMD EPYC, Intel Xeon).", "a run of the DFT code that needed more memory, 3 runs (226 to 228 atoms): 1,719 to 12,609 s each on 16 vCPUs (Intel Xeon).", "r²SCAN+rVV10 single point, with a search for lower electronic states, 2 runs (226 to 228 atoms): 1,367 to 1,872 s each on 32 vCPUs (AMD EPYC, Intel Xeon).", "r²SCAN+rVV10 relaxation of a molecule in the DFT code, with the learned potential PET-MAD choosing the steps, 2 runs (2 to 15 atoms): 11 to 23 s each on 8 vCPUs (AMD EPYC).", "r²SCAN+rVV10 single point of a molecule in the DFT code, with a search for lower electronic states, 2 runs (2 to 15 atoms): 14 to 28 s each on 8 vCPUs (AMD EPYC).", "search for the step's paths with the learned potential PET-MAD and D3(BJ) (228 atoms): 7,955 s on 32 vCPUs (AMD EPYC).", "r²SCAN+rVV10 search for saddles and their ends in the DFT code, with the learned potential PET-MAD choosing the steps (228 atoms): 52,942 s on 16 vCPUs (Intel Xeon).", "r²SCAN+rVV10 single point, with a search for lower electronic states, 12 runs (213 to 228 atoms): 2,125 to 7,860 s each on 16 vCPUs (AMD EPYC, Intel Xeon).", "anneals by molecular dynamics, and relaxations with a learned potential, and not DFT (213 atoms): 24 s on one shared H100.", "rev-vdW-DF2 single point of a molecule in the DFT code, with a search for lower electronic states, 2 runs (2 to 15 atoms): 11 to 68 s each on 8 vCPUs (AMD EPYC, Intel Xeon).", "optB88-vdW single point of a molecule in the DFT code, with a search for lower electronic states, 2 runs (2 to 15 atoms): 9 to 63 s each on 8 vCPUs (AMD EPYC, Intel Xeon).", "RPBE single point of a molecule in the DFT code, with a search for lower electronic states, 2 runs (2 to 15 atoms): 6 to 40 s each on 8 vCPUs (AMD EPYC, Intel Xeon).", "rev-vdW-DF2 single point, with a search for lower electronic states, 2 runs (226 to 228 atoms): 1,017 to 1,803 s each on 16 vCPUs (AMD EPYC).", "optB88-vdW single point, with a search for lower electronic states, 2 runs (226 to 228 atoms): 1,025 to 2,297 s each on 16 vCPUs (AMD EPYC, Intel Xeon).", "RPBE single point, with a search for lower electronic states, 2 runs (226 to 228 atoms): 1,279 to 3,761 s each on 16 vCPUs (Intel Xeon).", "rev-vdW-DF2 single points on 6 structures in the DFT code, with a search for lower electronic states (228 atoms): 10,020 s on 16 vCPUs (Intel Xeon).", "optB88-vdW single points on 6 structures in the DFT code, with a search for lower electronic states (228 atoms): 3,812 s on 32 vCPUs (Intel Xeon).", "RPBE single points on 6 structures in the DFT code, with a search for lower electronic states (228 atoms): 6,842 s on 16 vCPUs (AMD EPYC).", "r²SCAN+rVV10 force constants by finite differences in the DFT code, 11 runs (213 to 228 atoms): 947 to 17,778 s each on 16 vCPUs (AMD EPYC, Intel Xeon).", "r²SCAN+rVV10 force constants by finite differences in the DFT code, 2 runs (2 to 15 atoms): 23 to 1,296 s each on 8 vCPUs (AMD EPYC, Intel Xeon)."]}